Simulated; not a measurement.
{"material": "amorphous SiO₂/largely crystalline HfO₂ with an oxide layer of 75% Al and 25% Pb", "family": "dipole layers between amorphous silica and largely crystalline hafnia", "design": {"dopant": "Pb", "codopant": "Al", "share": 75}, "added_cations_1e14_per_cm2": {"Al": 5.44, "Pb": 1.81}, "method": "Learned potentials made this structure. NEP89 quenched the two films, and PET-MAD relaxed them, and then, with every mass set to 25 u, melted the middle of the stack at 5000 K, held it at 3200 K for 4.5 ps, cooled it to 1400 K in 9 ps and then to 100 K, and relaxed it. r²SCAN at 500 eV (PAW, Γ point, dipole correction) then relaxed it for up to 12 steps, towards 0.12 eV/Å. Atoms tagged 0 stayed where the potentials put them, and those tagged 2 moved as one body. The undoped stacks' and crystalline oxides' values were calculated beforehand in the DFT code, with the same PAW files. A threshold shift is the vacuum step of a blank, which is the same stack with a layer of HfO₂, less this stack's.", "check_against_measurements": "This method missed its check: for six elements, differences between mean shifts were 0.32 V off, where 0.25 was allowed and predicting no change gives 0.44. That supports a large change's direction, and not its size. The other quantities are unchecked. Measured with Al alone, in other stacks: +40 mV for each 10¹⁴/cm² (Suarez-Segovia et al., IEEE Electron Device Letters), and +0.12 V for 0.56 nm of its oxide (Zheng et al., IEEE Transactions on Electron Devices, 2022). No measured shift was compared for Pb.", "limits": "There is no silicon channel, gate metal or fixed charge, and the layer was put at the interface by hand. The potentials have no explicit long-range electrostatics. PET-MAD's energies favour large dipoles more than r²SCAN's do, so it probably exaggerates differences between layers. The slab's free faces can set its gap. The melt's height is fixed by an assumed volume for each oxide, which the added thickness mostly repeats.", "note": "This is one small glass. Its step scatters from glass to glass by 0.6 to 1.2 V, depending on the layer, so only the mean of many is a prediction. A state's shares are as the DFT code divides it among the atoms, and another division would give other shares.", "zero_of_the_shifts": "The blank only adds HfO₂ to HfO₂, which should shift nothing, yet its vacuum step lies 0.26 ± 0.05 V from that of the stack with no layer, for an unknown cause. So the zero of these shifts is unsure by about that much, and those from the blank were mostly more negative than the measured ones. This layer's mean shift is negative from the blank and positive from the stack with no layer, so the calculation doesn't show which way it moves a threshold.", "threshold_shift_of_all_cells_V": {"mean": -0.208, "standard_error": 0.081, "cells": 128, "mean_from_the_stack_with_no_layer": 0.057}, "r2SCAN": {"vacuum_step_hafnia_less_silica_eV": -1.952, "slab_gap_eV": 3.871, "highest_filled_state_shares": {"O": 0.94, "Si": 0.01, "Hf": 0.03, "Al": 0.01, "Pb": 0.0}, "lowest_empty_state_shares": {"O": 0.37, "Si": 0.01, "Hf": 0.04, "Al": 0.01, "Pb": 0.58}, "threshold_shift_V": 0.312, "largest_force_left_eV_per_angstrom": 0.11, "dopants": {"Al": {"effective_coordination_number": 4.12, "oxygen_bond_angstrom": 1.787, "share_of_its_oxygens_on_Si": 0.3, "share_of_its_oxygens_on_Hf": 0.6}, "Pb": {"effective_coordination_number": 2.83, "oxygen_bond_angstrom": 2.372, "share_of_its_oxygens_on_Si": 0.33, "share_of_its_oxygens_on_Hf": 0.5}}, "Si_O_Si_bridges": 44, "oxygens_on_one_Si": 8, "O_O_bonds": 0}, "HSE06_on_that_structure": {"vacuum_step_hafnia_less_silica_eV": -2.061, "slab_gap_eV": 4.939}, "structure_from_the_learned_potentials": {"cell_angstrom": [10.5, 10.5, 29.0], "elements": "O O Si O Si O Si O O O O Si O Si O O Si O O O O O O Si O O O O Si O O O Si Si Si O O Si O O Si O Si O O Si Si O O Si O Si Si O Si Si O O O O O O O O O O O Si O O Si Si O O Hf Hf O O O Hf Hf O O O O Hf Hf O Hf O Hf Hf O O O O O O O Hf Hf O O O O O O O O O Hf Hf O O O Hf Hf O O Hf O Hf O O O O Hf O Hf Hf O Hf Hf O O O O O Hf O Hf O O O O Al O O O O O Al O Pb Pb O Al O Al O O Al Al", "tags": "0000110011101101010100000011000010000101101100111010111101000110010010101112212211121221222121112122111121111221121212222122211122211222121212211111111111111111111", "positions_angstrom": [[2.664, 7.051, 7.577], [5.564, 3.476, 8.049], [6.219, 0.589, 7.078], [2.446, 10.055, 8.988], [3.881, 4.023, 11.928], [6.725, 9.723, 10.071], [6.163, 3.412, 6.548], [1.375, 8.033, 5.544], [8.86, 9.054, 11.399], [7.543, 7.073, 10.386], [2.214, 6.25, 10.741], [8.824, 4.387, 7.366], [4.289, 5.617, 12.175], [5.804, 1.792, 12.426], [7.292, 1.156, 8.191], [10.404, 3.032, 12.607], [5.41, 6.345, 6.055], [4.316, 7.139, 9.864], [6.736, 7.254, 5.745], [0.003, 0.002, 9.771], [0.376, 8.959, 7.796], [8.032, 5.595, 8.046], [9.531, 3.603, 8.606], [0.558, 3.048, 8.628], [3.46, 4.846, 8.627], [6.916, 9.828, 6.344], [4.705, 2.961, 12.842], [6.061, 1.649, 10.795], [0.179, 8.973, 6.197], [4.008, 6.889, 5.36], [3.392, 2.081, 8.649], [5.607, 4.732, 5.731], [0.79, 3.913, 11.626], [7.649, 8.38, 6.536], [3.836, 6.4, 8.504], [9.908, 4.815, 6.226], [5.872, 1.86, 6.081], [9.619, 10.478, 11.095], [5.21, 6.528, 7.653], [0.981, 8.254, 10.377], [7.219, 3.307, 14.538], [7.77, 8.082, 8.146], [3.62, 6.888, 11.311], [9.967, 6.636, 9.321], [9.162, 8.438, 5.898], [3.307, 0.58, 8.026], [8.37, 6.838, 9.007], [0.02, 0.194, 12.362], [6.194, 2.614, 15.564], [0.934, 4.253, 6.12], [0.087, 5.413, 11.445], [4.21, 3.451, 8.912], [7.126, 0.808, 9.86], [5.341, 0.352, 12.998], [0.992, 9.394, 9.216], [7.347, 8.557, 11.046], [0.987, 2.714, 5.498], [4.413, 3.601, 10.485], [1.383, 4.032, 7.649], [1.86, 5.415, 5.487], [4.829, 0.07, 7.774], [1.02, 3.179, 10.159], [8.494, 1.08, 10.681], [2.594, 0.757, 6.571], [7.766, 3.491, 6.566], [7.159, 2.42, 13.169], [0.278, 0.039, 5.691], [2.464, 6.873, 5.957], [3.744, 8.19, 12.224], [0.528, 1.597, 7.88], [0.637, 6.647, 10.486], [1.073, 1.298, 6.35], [7.462, 4.657, 17.813], [0.868, 3.098, 16.351], [8.683, 5.016, 19.507], [2.398, 8.711, 23.219], [0.928, 8.714, 21.825], [6.708, 6.766, 16.42], [8.898, 8.722, 21.618], [2.4, 1.709, 23.218], [8.494, 8.715, 19.574], [8.099, 1.726, 17.451], [6.545, 8.44, 12.432], [1.252, 10.463, 23.639], [0.876, 0.302, 16.511], [2.399, 5.207, 23.216], [10.316, 3.461, 22.103], [9.791, 6.785, 16.196], [7.653, 5.213, 23.203], [3.697, 6.96, 23.589], [5.062, 6.962, 22.113], [2.437, 1.406, 15.959], [3.696, 10.46, 23.594], [7.508, 3.306, 19.794], [9.469, 0.986, 14.627], [4.917, 8.359, 17.741], [8.899, 1.712, 21.621], [5.017, 8.483, 14.703], [0.931, 5.21, 21.82], [5.06, 10.462, 22.116], [3.548, 5.147, 19.549], [10.046, 10.365, 20.039], [1.838, 1.547, 14.147], [1.868, 8.324, 18.438], [3.645, 8.716, 21.633], [7.339, 7.058, 19.182], [9.97, 6.836, 19.824], [4.888, 3.561, 20.011], [5.057, 5.236, 18.164], [6.174, 8.713, 21.82], [5.063, 3.461, 22.113], [1.064, 3.544, 18.384], [10.098, 3.58, 19.988], [6.176, 1.71, 21.826], [9.935, 4.967, 17.885], [10.318, 6.962, 22.102], [3.704, 8.896, 19.404], [8.949, 6.965, 23.571], [6.506, 10.46, 23.638], [7.651, 8.713, 23.205], [8.902, 5.214, 21.618], [8.297, 5.472, 16.181], [1.252, 3.462, 23.64], [8.948, 10.464, 23.581], [3.648, 1.708, 21.632], [2.461, 0.153, 19.33], [0.768, 10.155, 18.412], [4.824, 10.465, 19.976], [7.654, 1.711, 23.209], [10.314, 10.464, 22.106], [3.696, 3.457, 23.589], [9.763, 1.965, 16.305], [8.646, 1.584, 19.498], [6.176, 5.213, 21.819], [6.507, 3.465, 23.634], [1.255, 6.959, 23.634], [4.44, 7.019, 19.955], [8.947, 3.463, 23.574], [0.355, 6.902, 17.934], [3.648, 5.208, 21.632], [3.802, 1.778, 19.407], [0.93, 1.713, 21.824], [6.508, 6.964, 23.632], [10.417, 1.692, 18.366], [8.69, 3.508, 15.344], [5.94, 6.846, 18.065], [3.905, 0.151, 16.33], [7.0, 4.952, 14.481], [9.77, 8.75, 18.008], [2.806, 2.417, 17.734], [7.56, 10.408, 19.429], [6.121, 3.71, 18.642], [2.406, 3.43, 19.899], [5.033, 6.14, 14.908], [8.204, 9.562, 14.575], [2.31, 3.954, 12.229], [5.02, 9.108, 13.022], [6.629, 10.271, 16.175], [0.273, 1.524, 13.394], [1.95, 5.517, 18.318], [5.503, 2.094, 18.132], [5.085, 9.38, 16.22], [6.458, 1.419, 16.804]]}, "structure_after_r2SCAN": {"cell_angstrom": [10.5, 10.5, 29.0], "elements": "O O Si O Si O Si O O O O Si O Si O O Si O O O O O O Si O O O O Si O O O Si Si Si O O Si O O Si O Si O O Si Si O O Si O Si Si O Si Si O O O O O O O O O O O Si O O Si Si O O Hf Hf O O O Hf Hf O O O O Hf Hf O Hf O Hf Hf O O O O O O O Hf Hf O O O O O O O O O Hf Hf O O O Hf Hf O O Hf O Hf O O O O Hf O Hf Hf O Hf Hf O O O O O Hf O Hf O O O O Al O O O O O Al O Pb Pb O Al O Al O O Al Al", "tags": "0000110011101101010100000011000010000101101100111010111101000110010010101112212211121221222121112122111121111221121212222122211122211222121212211111111111111111111", "positions_angstrom": [[2.664, 7.051, 7.577], [5.564, 3.476, 8.049], [6.219, 0.589, 7.078], [2.446, 10.055, 8.988], [3.795, 4.033, 11.917], [6.688, 9.728, 10.056], [6.163, 3.412, 6.548], [1.375, 8.033, 5.544], [8.788, 9.074, 11.433], [7.54, 7.071, 10.381], [2.196, 6.265, 10.669], [8.824, 4.387, 7.366], [4.218, 5.626, 12.172], [5.754, 1.848, 12.373], [7.292, 1.156, 8.191], [10.262, 3.102, 12.543], [5.41, 6.345, 6.055], [4.324, 7.14, 9.864], [6.736, 7.254, 5.745], [-0.039, 0.001, 9.779], [0.376, 8.959, 7.796], [8.032, 5.595, 8.046], [9.531, 3.603, 8.606], [0.558, 3.048, 8.628], [3.46, 4.846, 8.627], [6.916, 9.828, 6.344], [4.582, 2.932, 12.819], [6.014, 1.671, 10.748], [0.179, 8.973, 6.197], [4.008, 6.889, 5.36], [3.392, 2.081, 8.649], [5.607, 4.732, 5.731], [0.719, 3.95, 11.602], [7.649, 8.38, 6.536], [3.836, 6.4, 8.504], [9.908, 4.815, 6.226], [5.872, 1.86, 6.081], [9.571, 10.476, 11.101], [5.21, 6.528, 7.653], [0.948, 8.281, 10.385], [7.041, 3.475, 14.466], [7.77, 8.082, 8.146], [3.583, 6.897, 11.282], [9.964, 6.653, 9.283], [9.162, 8.438, 5.898], [3.307, 0.58, 8.026], [8.362, 6.838, 8.999], [-0.039, 0.23, 12.371], [6.003, 2.774, 15.472], [0.934, 4.253, 6.12], [0.064, 5.467, 11.425], [4.21, 3.451, 8.912], [7.095, 0.812, 9.847], [5.407, 0.377, 12.976], [0.976, 9.417, 9.214], [7.294, 8.552, 11.029], [0.987, 2.714, 5.498], [4.369, 3.616, 10.491], [1.383, 4.032, 7.649], [1.86, 5.415, 5.487], [4.829, 0.07, 7.774], [1.012, 3.195, 10.16], [8.444, 1.078, 10.698], [2.594, 0.757, 6.571], [7.766, 3.491, 6.566], [7.063, 2.572, 13.104], [0.278, 0.039, 5.691], [2.464, 6.873, 5.957], [3.66, 8.209, 12.19], [0.528, 1.597, 7.88], [0.62, 6.674, 10.45], [1.073, 1.298, 6.35], [7.189, 4.858, 17.752], [0.592, 3.277, 16.328], [8.39, 5.226, 19.461], [2.071, 8.916, 23.176], [0.601, 8.92, 21.783], [6.518, 6.947, 16.33], [8.571, 8.928, 21.576], [2.073, 1.915, 23.176], [8.213, 8.922, 19.526], [7.847, 1.911, 17.4], [6.433, 8.41, 12.383], [0.925, 10.668, 23.597], [0.598, 0.494, 16.5], [2.072, 5.413, 23.174], [9.989, 3.666, 22.061], [9.568, 6.981, 16.148], [7.326, 5.418, 23.16], [3.37, 7.165, 23.546], [4.735, 7.167, 22.07], [2.193, 1.551, 15.958], [3.369, 10.666, 23.551], [7.214, 3.513, 19.745], [9.252, 1.129, 14.57], [4.677, 8.495, 17.685], [8.572, 1.917, 21.578], [4.853, 8.629, 14.661], [0.604, 5.415, 21.778], [4.733, 10.667, 22.073], [3.271, 5.354, 19.5], [9.747, 10.566, 19.999], [1.623, 1.716, 14.154], [1.6, 8.528, 18.395], [3.318, 8.921, 21.59], [7.065, 7.252, 19.13], [9.681, 7.049, 19.796], [4.604, 3.766, 19.955], [4.794, 5.45, 18.12], [5.847, 8.918, 21.777], [4.736, 3.666, 22.07], [0.781, 3.743, 18.351], [9.797, 3.786, 19.948], [5.849, 1.915, 21.784], [9.646, 5.181, 17.843], [9.99, 7.167, 22.059], [3.437, 9.084, 19.333], [8.622, 7.17, 23.528], [6.179, 10.665, 23.595], [7.324, 8.918, 23.162], [8.575, 5.419, 21.575], [8.105, 5.639, 16.124], [0.925, 3.667, 23.597], [8.62, 10.67, 23.539], [3.321, 1.914, 21.59], [2.183, 0.354, 19.292], [0.492, 10.35, 18.394], [4.537, 10.656, 19.923], [7.327, 1.916, 23.166], [9.987, 10.67, 22.063], [3.369, 3.662, 23.546], [9.522, 2.111, 16.256], [8.357, 1.793, 19.449], [5.849, 5.418, 21.776], [6.18, 3.67, 23.591], [0.928, 7.164, 23.592], [4.103, 7.218, 19.941], [8.62, 3.668, 23.532], [0.088, 7.113, 17.904], [3.321, 5.413, 21.59], [3.524, 1.976, 19.351], [0.603, 1.918, 21.781], [6.181, 7.169, 23.59], [10.146, 1.892, 18.351], [8.488, 3.672, 15.301], [5.73, 7.01, 17.946], [3.596, 0.232, 16.365], [6.809, 5.112, 14.406], [9.495, 8.948, 17.975], [2.545, 2.627, 17.686], [7.279, 10.61, 19.383], [5.843, 3.919, 18.586], [2.125, 3.617, 19.851], [4.843, 6.278, 14.814], [7.883, 9.76, 14.5], [2.226, 3.988, 12.239], [4.937, 9.153, 12.957], [6.351, 10.458, 16.167], [0.085, 1.608, 13.362], [1.655, 5.717, 18.314], [5.234, 2.303, 18.059], [4.839, 9.532, 16.179], [6.211, 1.617, 16.757]]}, "run_times": ["melt and quench of 2 cells with the learned potential PET-MAD, 64 runs (163 atoms): 2,264 to 5,360 s each on 4 vCPUs (AMD EPYC, Intel Xeon).", "r²SCAN relaxation, 128 runs (163 atoms): 98 to 851 s each on 16 vCPUs (AMD EPYC, Intel Xeon).", "HSE06 single point, 4 runs (163 atoms): 408 to 839 s each on 16 vCPUs (AMD EPYC, Intel Xeon)."]}